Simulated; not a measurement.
{"formula": "Ca2Al2Hf2O9", "space_group": "Pbcn", "property": "point defect", "of": {"defect": "Mg on Al's site"}, "method": {"name": "r²SCAN supercell at one k-point, searched from several starting structures in PBEsol, relaxed in VASP, given its energies by single points in our DFT code, corrected for its size, and set against HSE06's band edges", "program": "VASP 6.6.1 for the supercells' structures, with our DFT code for their energies, our DFT code for the band edges and the permittivity, and pydefect 0.10.1 for the correction", "known_error": "Twenty-four acceptors' levels were 0.26 eV from measured ones on average, and mostly too deep, and localised holes were up to 0.8 eV too deep; formation energies were 0.5 eV off for Schottky and Frenkel pairs, nearly all in halides, and a like calculation of neutral oxygen vacancies was 0.8 eV off. All those tests but the oxygen vacancies' had VASP's energies for the supercells, and not our DFT code's. The cells weren't relaxed again in our DFT code, which would usually change the energies only slightly. A capture's relaxation and emission peak are more sensitive to that."}, "notes": ["Charges from +3 to −1 were calculated, in a supercell of 120 atoms whose images lie 10.6 Å apart. There, at one mean-value k-point, away from Γ, VASP relaxed 18 defect structures with PBEsol, and then, with r²SCAN, the best at each charge that the defect held. A relaxation stops, often at its first step in the second functional, once it is predicted to gain under 4 meV more in the first or 8 meV in the second, and that gain is counted. One that runs out of steps may have up to 50 meV left. The size correction (after Kumagai and Oba) uses a static permittivity of 10.1 to 13.8 by axis.", "The remaining notes are on the crystal's structure and ground state.", "The gap in r²SCAN is typically 20 to 30% too narrow, by our tests."], "caution": "Some of these results are doubtful; see the notes after them.", "structure": {"cell": {"a": 9.074, "b": 5.53, "c": 14.904}, "sites": [["Ca", "8d", 0.0643, 0.1392, 0.1442], ["Al", "8d", 0.1586, 0.3073, 0.528], ["Hf", "8d", 0.1537, 0.3587, 0.8326], ["O", "4c", 0, 0.4816, 0.25], ["O", "8d", 0.0125, 0.2318, 0.9266], ["O", "8d", 0.1636, 0.3108, 0.4095], ["O", "8d", 0.1645, 0.0309, 0.7724], ["O", "8d", 0.2279, 0.4227, 0.0723]], "relaxed_in": "r²SCAN", "starting_structure": "a guess, made by putting other elements into another crystal's structure, and relaxing or resizing it with learned potentials"}, "values": {"host_band_gap_eV": 6.84, "stable_charges": null, "transition_levels": [{"charges": "+2/+1", "above_valence_band_eV": null, "below_conduction_band_eV": null}, {"charges": "+1/0", "above_valence_band_eV": null, "below_conduction_band_eV": null}, {"charges": "0/-1", "above_valence_band_eV": 1.53, "below_conduction_band_eV": 5.31, "kind": "hole localised at the defect"}], "formation_energy_with_fermi_level_at_valence_band_top_eV": {"+2": 0.82, "+1": null, "0": 2.34, "-1": 3.87}, "formation_energy_with_fermi_level_in_mid_gap_eV": 0.44, "growth_for_these_energies": {"favours_the_defect": "most", "chemical_potentials_from_elements_at_0_K_eV": {"Mg": -4.97, "Al": -6.71}, "in_equilibrium_with": ["O₂ gas at 1000 K and 1 bar", "solid CaHfO₃ from the Materials Project", "solid MgAl₂O₄ from the Materials Project"]}, "unpaired_electrons": {"+2": 1, "0": 1, "-1": 0}, "capture_of_a_carrier": {"charge_before": 0, "captures": "electron", "zero_phonon_line_eV": 5.31, "relaxation_energy_eV": 1.43, "mean_phonon_energy_meV": 60, "huang_rhys_factor": 23.8, "classical_barrier_to_nonradiative_capture_eV": 2.63, "emission_peak_if_radiative_eV": 3.88, "emission_width_at_300_K_eV": 0.76}}, "ground_state": {"method": "r²SCAN", "program": "our DFT code", "energy_above_hull_meV_per_atom": 0, "magnetic_order": "none"}, "notes_on_the_results": {"notes": ["Aligned by the mean electrostatic potential, HSE06's valence-band top lies 0.75 eV below r²SCAN's, and its conduction-band bottom 0.37 eV above r²SCAN's, whose gap is 5.72 eV with the supercell's settings. These values leave out spin–orbit coupling, which hardly changes the ground state's gap. Unless it is said below, a deep level stays put while those edges move, so its depth changes by that edge's shift.", "The formation energies and levels are from single points in our DFT code with r²SCAN, at the same k-point, on the structures that VASP relaxed: the perfect cell's and the defect's at charges of +3, +2, +1, 0 and −1, and also as the trapped hole distorts it. The elements' energies are our DFT code's too, as the chemical potentials are. The structures, the spins, the orbitals that decide which states count and the relaxation that follows a capture are VASP's. So are r²SCAN's own gap and band edges above, and the energy by which the perfect crystal traps a carrier, which therefore compares only roughly with the energies here.", "The level (+1/0) isn't given: a further electron may well be held like the one before it, but this method can't show how deeply. At the level (0/−1) the hole is localised on a single O (one with 1 Al, 2 Ca and 1 Mg neighbours). Its energy is taken from the orbital that it empties, in the distorted cell with that orbital filled, since r²SCAN would spread it out, and moves with the valence-band top from r²SCAN to HSE06.", "At a charge of −1, it has 4 O at 1.89 to 1.92 Å, where Al had 4 O at 1.76 Å. At a charge of +2, with one unpaired electron and 92% of the atoms' spin on two O, it has 4 O at 1.86 to 2.05 Å, where Al had 4 O at 1.76 Å (of which 1 O is now 2.65 Å away), and lies 1.2 Å off the site, and one O atom has moved 1.1 Å off its site, and two O have formed a bond of 1.36 Å. At a charge of 0 the defect has the localised hole. 77% of its orbital is on one O, with 9% on another O nearby. The first O's bond to Al, of 1.73 Å, lengthens by 0.07 Å, its bond to Mg, of 1.89 Å, lengthens by 0.06 Å, and its 2 bonds to Ca, of 2.29 to 2.40 Å, lengthen by between 0.10 and 0.40 Å. The O moves 0.27 Å relative to those neighbours.", "At a charge of 0 the defect can capture an electron from the conduction-band bottom, which frees 5.31 eV. The atoms then move, by 2.9 amu^½ Å in mass-weighted distance, and give 1.43 eV to phonons, so the emission peaks at 3.88 eV. Of that relaxation, 0.33 eV is the correction for the cell's size, mostly for the ions' polarisation beyond it. The motion and its forces are only those within the cell. By the forces that set off that motion, the phonons' mean energy is 60 meV, and so the Huang–Rhys factor is 24. That makes the band 0.69 eV wide at half its height in the cold, and 0.76 eV at 300 K. The two states' parabolas cross 2.6 eV up, which is the classical barrier to capture without light. Any error in HSE06's gap passes into these energies. Stiff modes rule the phonons' mean energy, so the Huang–Rhys factor is a lower bound. The electron is taken from its band's edge, though by this method it first traps itself in this crystal, by 0.68 eV, which would lower the zero-phonon line by as much. In our tests in GaN, this method's emission peaks were 0.15 to 0.9 eV too low.", "These further numbers aren't settled. A state at a charge of +1 isn't counted, since this method can't put a further, loosely held hole on the same footing as the trapped first one. If it is counted, then by r²SCAN's own states, at +3, +2, +1, 0 and −1, without the trapped one, (+2/0) lies 1.00 eV above the valence-band top, and the metastable (+2/+1) lies 1.24 eV above the valence-band top.", "There is only a bound on the energy at a charge of +1, so the levels on either side aren't settled. By this method a hole also traps itself in the perfect crystal, by 0.85 eV, so no more than the rest of its depth binds it to the defect.", "These numbers aren't settled, and are only for information. The charges that came out stable are +2, 0 and −1. With the Fermi level at the valence-band top, the formation energy came out at 7.47 eV or less at a charge of +1. A bound isn't a run's energy, but that of the next charge with a weakly bound carrier added. Counted from the valence-band top, the runs put the level (+2/0) at 0.76 eV.", "O₂ is taken as no richer than at 1000 K and 1 bar, and all else is at 0 K. With the Fermi level less than 2.98 eV below the conduction-band bottom its energy is below zero, so it would form until it had pushed the Fermi level back.", "Only the nearest neighbours are listed, so longer bonds may be left out. HSE06 often makes so wide a gap too narrow, by a few tenths of an eV or, in the widest, by over 2 eV, so levels may lie further from one edge or both than is given, and one just inside the true gap may be missed. The edges' error also passes into the formation energies of charged states, and of those with a shallow or localised carrier."]}, "run_times": {"this_property": ["Our DFT code, HSE06 single point with band energies (60 atoms, 8 k-points, bands at 2 k-points): 2.5 min on 32 vCPUs (AMD EPYC).", "Our DFT code, r²SCAN single point with band energies (60 atoms, 30 k-points, bands at 4 k-points): 24 s on 16 vCPUs (Intel Xeon).", "Our DFT code, r²SCAN DFPT Γ-point phonons, permittivity and Born charges with their ground state (60 atoms, 12 k-points, further k-points of its own for the field's response): 6.5 min on 16 vCPUs (Intel Xeon).", "pydefect, finite-size charge corrections, 28 runs: 2 to 6 s each on 4 vCPUs, summing to 82 s.", "Our DFT code, r²SCAN single point, 7 runs (120 atoms, 1 k-point): from 43 s to 5.4 min (spin-polarised, charged cell) on 4 vCPUs (Intel Xeon), summing to 27 min.", "Our DFT code, r²SCAN single point with band energies (60 atoms, 30 k-points, bands at 12 k-points): 1.9 min on 4 vCPUs (Intel Xeon).", "Its runs, timed or not, include those on the perfect crystal, and any on an element, but not those behind its hull of competing phases."]}}